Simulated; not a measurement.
{"formula": "Cs2LiTbCl6", "space_group": "Fm-3m", "property": "refractive index and optical absorption", "method": {"name": "r²SCAN+rVV10 by independent particles, moved to HSE06's gap, without excitons, local fields, phonons or spin–orbit coupling", "program": "our DFT code", "known_error": "We have no test with 4f electrons held in the core, and in our tests on 54 other crystals with direct gaps over 1.2 eV, it missed the refractive index measured below the gap by 3% on average."}, "notes": ["The 4f electrons of Tb are held in the core, so every transition from or to them is missing, and the real crystal can absorb light below these onsets.", "The onsets rest on HSE06's gap, which is too narrow in such halides, and leave out excitons, which lower a real edge and so take back part of that error. In our tests on five, that gap lay from 1.5 eV under the measured edge of absorption to 0.3 above it.", "The remaining notes are on the crystal's structure and ground state.", "Tb is calculated as trivalent, with its 4f electrons held in the core, so their moment and levels are left out. Its PAW file is pslibrary's, regenerated with an added f projector that was set by agreement with VASP.", "The gap in r²SCAN+rVV10 is usually too narrow, but the 4f levels that are left out, above all Pr's and Tb's, can really lie inside a wide gap, and make the real one narrower still."], "values": {"refractive_index_at_long_wavelengths": 1.72, "electronic_permittivity": 2.97, "refractive_index_at_589_nm": 1.75, "abbe_number": 45, "onset_of_direct_absorption_at_1_per_μm_eV": 6.53, "onset_above_band_gap_eV": 0.16, "onset_of_direct_absorption_at_10_per_μm_eV": 6.69, "direct_absorption_at_589_nm_per_μm": 0, "efficiency_of_an_ideal_solar_cell_0.5_μm_thick_by_direct_absorption_percent": 0.0}, "structure": {"cell": {"a": 10.401}, "sites": [["Cs", "8c", 0.25, 0.25, 0.25], ["Li", "4a", 0, 0, 0], ["Tb", "4b", 0.5, 0.5, 0.5], ["Cl", "24e", 0.2468, 0, 0]], "relaxed_in": "r²SCAN+rVV10", "starting_structure": "a calculated one from the Materials Project"}, "ground_state": {"method": "r²SCAN+rVV10", "program": "our DFT code", "energy_above_hull_meV_per_atom": 0, "magnetic_order_without_4f_moments": "none"}, "notes_on_the_results": {"notes": ["Every transition is moved up by 0.88 eV, which makes the least direct gap 6.37 eV, as in HSE06. That is also its band gap.", "The transition across r²SCAN+rVV10's least direct gap, at Γ, is forbidden or nearly so: its Kane energy 2|p|²/m is under 0.01 eV. The first transition at that point whose mean Kane energy is 1 eV or more lies 0.20 eV higher.", "Up to 13 eV, the mean ε₂, smoothed by 0.1 eV, has peaks of 4.2 at 7.1 eV and 5.5 at 9.7 eV."]}, "run_times": {"this_property": ["Our DFT code, HSE06 single point with band energies (10 atoms, 16 k-points, bands at 2 k-points): 23 s on 16 vCPUs (AMD EPYC).", "Our DFT code, r²SCAN+rVV10 single point with independent-particle optics (10 atoms, 4×4×4 k-mesh, 93 bands, k·p interpolation between the k-points): 29 s on 4 vCPUs (Intel Xeon).", "Our DFT code, r²SCAN+rVV10 single point with independent-particle optics (10 atoms, 4×4×4 k-mesh, 1 k-point for the optics, 34 empty bands): 17 s on 4 vCPUs (Intel Xeon).", "Together these used 9.2 vCPU-minutes."]}}